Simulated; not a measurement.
{"formula": "SrRu4Ge6", "space_group": "I-42m", "property": "orbital make-up of the electronic states", "method": {"name": "r²SCAN, with Löwdin's projections of the states", "program": "our DFT code", "known_error": "In our tests on 61 crystals, our DFT code and VASP agreed within 0.05 eV on a centre and 1 point on a share nine times in ten, but another choice of orbitals often changes a share by 10 to 60% of itself, and typically moves a centre by 0.1 eV, or by 0.3 for an early metal's d and 0.7 for a metal's p."}, "notes": ["Our DFT code projects the states on free atoms' orbitals, made orthogonal by Löwdin's method, and our own script averages over energy, so counts and shares are approximate.", "A shell's centre is the mean energy of the middle 80% of its filled states, over all its element's atoms, and its marks are the means around their 10% and 90% points. Its count includes its share of the bonds, so a formally empty shell has one too.", "Energies are from the Fermi level, and states are counted down to −12 eV, or −17 for Ge 4s and Ge 4p. A shell may have gaps between its marks, so its centre is a mean and needn't be a level. Weight in a distant band can pull a mark far out, and the centre too.", "Densities of states are of both spins, and are converged to about 5%, except beside narrow peaks and in dips. Those at the Fermi level are averaged over about 0.1 eV, so beside a steep edge they take in its tail.", "The rest of the states lies in shells that aren't named, such as most elements' outer s, or in no orbital, as between the atoms. Most metals' empty p shells aren't projected on, so their neighbours' counts and shares take in part of that weight.", "The empty d shell of Sr is projected on for the shares, and not for the counts.", "The d shell of Sr is wide enough to take in part of the neighbours' states, so its weight at the Fermi level can be too high."], "values": {"filled_shells": {"Ru 4d": {"electrons_per_atom": 7.5, "centre_eV": -2.25, "lower_mark_eV": -5.2, "upper_mark_eV": -0.5}, "Ge 4s": {"electrons_per_atom": 1.5, "centre_eV": -8.25, "lower_mark_eV": -10.1, "upper_mark_eV": -3.3}, "Ge 4p": {"electrons_per_atom": 2.6, "centre_eV": -2.83, "lower_mark_eV": -6.3, "upper_mark_eV": -0.6}}, "states_at_the_fermi_level_per_eV_per_atom": 0.3, "mean_states_per_eV_per_atom_in_ranges_from_the_fermi_level": {"−1.5 to 0 eV": 1.0, "−0.3 to 0 eV": 0.68, "0 to 0.3 eV": 0.49, "0 to 1.5 eV": 0.25}, "shares_at_the_fermi_level_percent": {"Ru 4d": 58, "Ge 4p": 30, "Sr 4d": 6, "Ge 4s": 3, "the rest": 4}, "states_at_the_fermi_level_per_eV_per_atom_of_its_element": {"Sr 4d": 0.18, "Ru 4d": 0.47, "Ge 4s": 0.014, "Ge 4p": 0.16}}, "structure": {"cell": {"a": 6.565, "c": 9.111}, "sites": [["Sr", "2a", 0, 0, 0], ["Ru", "8i", 0.1656, 0.1656, 0.4101], ["Ge", "4c", 0, 0.5, 0], ["Ge", "8i", 0.1834, 0.1834, 0.6992]], "relaxed_in": "r²SCAN", "starting_structure": "a calculated one from the Open Quantum Materials Database"}, "ground_state": {"method": "r²SCAN", "program": "our DFT code", "energy_above_hull_meV_per_atom": 106, "magnetic_order": "none"}, "notes_on_the_results": {"notes": ["Within 1.5 eV of the Fermi level the density of states, per eV and atom and averaged over about 0.1 eV, is highest (1.36) at −1.20 eV. It stays above half of that from −2.73 to −0.18 eV, which reaches beyond those 1.5 eV. Unaveraged, it is under 0.002, as in a gap or a very light band, from about +0.51 to +0.76 eV."]}, "run_times": {"this_property": ["Our DFT code, r²SCAN single point with density of states, 2 runs (11 atoms, 8×8×8 k-mesh, 14×14×14 k-mesh for the density of states): 76 s to 1.8 min each on 16 vCPUs (Intel Xeon).", "Of these, the runs added for the analysis of the shells (methods run: r²SCAN) used 28 vCPU-minutes.", "Of these, the runs added for the analysis of the Fermi level (methods run: r²SCAN) used 20 vCPU-minutes.", "A calculation may also rest on runs that weren't added for it."]}}